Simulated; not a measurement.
{"formula": "La2PdZn3", "space_group": "Pmm2", "property": "Bader charges", "method": {"name": "r²SCAN, with Bader's analysis of the density", "program": "our DFT code", "known_error": "In our tests on over 100 crystals, our DFT code's and VASP's mean charges of an element differed by 0.01 e in the median, and by about 0.3 e at most, in perchlorates, where our DFT code's match a calculation with all the electrons."}, "notes": ["Sites are numbered by element in the order of the structure's list, and are given only where an element's atoms differ by 0.05 e or more.", "A Bader charge is not an oxidation state: in a salt it's usually smaller, and in an alloy it also counts how the atoms share the space.", "Our own script averages the atoms' charges, and gives any maximum of the density on a bond between two like atoms of a non-metal or metalloid to those atoms.", "Electrons between the atoms, as in an electride, count as an atom's unless the density has a maximum there."], "values": {"mean_charges_e": {"La": 1.43, "Pd": -1.17, "Zn": -0.56}, "charges_of_unlike_sites_e": {"La1": 1.39, "La2": 1.46, "Zn1": -0.55, "Zn2": -0.5, "Zn3": -0.64}, "mean_basin_volumes_Å3": {"La": 23.4, "Pd": 25.2, "Zn": 21.5}}, "structure": {"cell": {"a": 3.861, "b": 4.508, "c": 7.834}, "sites": [["La", "1a", 0, 0, 0], ["La", "1b", 0, 0.5, 0.4742], ["Pd", "1c", 0.5, 0, 0.323], ["Zn", "1c", 0.5, 0, 0.6613], ["Zn", "1d", 0.5, 0.5, 0.1462], ["Zn", "1d", 0.5, 0.5, 0.8159]], "relaxed_in": "r²SCAN", "starting_structure": "a calculated one from the Alexandria database"}, "ground_state": {"method": "r²SCAN", "program": "our DFT code", "energy_above_hull_meV_per_atom": 20, "magnetic_order": "none"}, "run_times": {"this_property": ["Our DFT code, r²SCAN single point with Bader charges (6 atoms, 700 k-points): 53 s on 4 vCPUs (AMD EPYC)."]}}